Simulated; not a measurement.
{"formula": "NbSeCl", "space_group": "R3m", "property": "Bader charges", "method": {"name": "r²SCAN+rVV10, with Bader's analysis of the density", "program": "our DFT code", "known_error": "In our tests on over 100 crystals, our DFT code's and VASP's mean charges of an element differed by 0.01 e in the median, and by about 0.3 e at most, in perchlorates, where our DFT code's match a calculation with all the electrons."}, "notes": ["A Bader charge is not an oxidation state: in a salt it's usually smaller, and in an alloy it also counts how the atoms share the space.", "Our own script averages the atoms' charges, and gives any maximum of the density on a bond between two like atoms of a non-metal or metalloid to those atoms."], "caution": "The crystal's structure or ground state is in some doubt; see the notes after the results.", "values": {"mean_charges_e": {"Nb": 1.37, "Se": -0.72, "Cl": -0.66}, "mean_basin_volumes_Å3": {"Nb": 14.2, "Se": 25.8, "Cl": 22.9}}, "structure": {"cell": {"a": 3.338, "c": 19.536}, "sites": [["Nb", "3a", 0, 0, 0], ["Se", "3a", 0, 0, 0.2465], ["Cl", "3a", 0, 0, 0.4177]], "relaxed_in": "r²SCAN+rVV10", "starting_structure": "a calculated one from the Alexandria database"}, "ground_state": {"method": "r²SCAN+rVV10", "program": "our DFT code", "energy_above_hull_meV_per_atom": 21, "magnetic_order": "none"}, "notes_on_the_results": {"notes": ["The remaining notes are on the crystal's structure and ground state.", "The crystal's relaxation began in space group Cm with 3 atoms in the primitive cell, and ended within 0.03 Å of the higher symmetry of space group R3m.", "At its size, the gap in r²SCAN+rVV10 is typically 20 to 40% too narrow, by our tests, and can be under half the real one."]}, "run_times": {"this_property": ["Our DFT code, r²SCAN+rVV10 single point with Bader charges (3 atoms, 605 k-points): 25 s on 4 vCPUs (Intel Xeon)."]}}